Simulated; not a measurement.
{"material": "amorphous Si₅₈B₂₄Ge₁₈ oxide", "nominal_atomic_percent": {"B": 8.33, "Ge": 6.25, "O": 65.28, "Si": 20.14}, "how_its_cells_were_made": "The learned potential PET-MAD-S 1.6 cooled 6 melts of about 99 atoms (starting temperature 3600 to 4500 K) at 98 to 120 K/ps, with its pressure corrected to DFT's, to 45% of their starting temperature, and then to 300 K in a few ps. VASP, in r²SCAN+rVV10 without spin, then relaxed each glass's atoms and volume at 0 K. Springs kept the hot anions from pairing. So fast a quench leaves more disorder than a real glass has, and the composition may really crystallise or unmix.", "caution": "Some of these results are doubtful; see the notes after them.", "cells": 6, "density": {"method": "The volume that VASP's r²SCAN+rVV10 gave after the learned potential's quench.", "known_error": "It was 4% from the measured density (root mean square) in 45 oxide glasses and dense films.", "caution": "Some of these results are doubtful; see the notes after them.", "g_per_cm3": 2.47, "notes_on_the_results": {"caution": ["In cell 5, 14% of the volume lies over 2.2 Å from any atom, where another cell of this glass has 2%. Such holes can put the density, the conductivity and the dielectric constants far under a dense film's."]}}, "thermal_conductivity": {"method": "Calculated by the harmonic theory of Allen and Feldman, in r²SCAN+rVV10 without spin, by our plane-wave PAW DFT code. That relaxed each cell's atoms again at its volume, to 0.003 eV/Å, and found its force constants by perturbation theory, at 500 eV and Γ. They were interpolated to 4×4×4 wavevectors, with the long-ranged forces of the Born charges. A mode's diffusivity sums its couplings to the others by the heat flux, and we gave that sum's delta function a Gaussian's standard deviation of 1.5 to 1.6 meV, which is four spacings of the lower half of the modes. The modes have Bose–Einstein statistics, and the structure is frozen at every temperature. Anharmonicity, the long free paths of sound waves, any electrons' heat and a film's interfaces are left out.", "known_error": "It usually reads low, and it failed its check on films. For about 55 bulk oxide glasses at room temperature, it gave a median 0.8 of the measured value, and 0.65 to 1.1 for eight in ten. About a quarter of those were measured as diffusivities, which we multiplied by our own heat capacities. For 19 oxide and nitride films the median was 0.8 too, but that range was 0.5 to 1.6, and it predicted the changes between one laboratory's films no better than assuming none. In–Zn and In–Ga–Zn oxides read 0.45 to 0.75, and no oxide of Hf or Zr could be checked. Other temperatures are nearly unchecked, and the cold values can be much lower still, as Si₃N₄'s was at 100 K.", "numerical_tests": "In tests on three to fourteen oxide cells each, other k-points, a higher cutoff or HSE06 moved the value at 300 K by under 2%. Twice the atoms moved Al₂O₃'s by 2%, and SiO₂'s by −1 ± 8%. VASP's force constants, with our own sum, agreed within 3% in two cells.", "cautions": ["Some of these results are doubtful; see the notes after them."], "at_300_k_w_per_m_k": 0.674, "its_standard_error_over_the_cells": 0.02, "by_cell_at_300_k_w_per_m_k": {"1": 0.665, "2": 0.666, "3": 0.704, "4": 0.697, "5": 0.57, "6": 0.743}, "thermal_diffusivity_at_300_k_mm2_per_s": 0.398, "by_temperature_w_per_m_k": {"100 K": 0.372, "150 K": 0.492, "200 K": 0.572, "250 K": 0.63, "300 K": 0.674, "400 K": 0.737, "500 K": 0.777, "600 K": 0.805}, "notes_on_the_results": {"cautions": ["In cell 6, some interpolated modes away from Γ are imaginary, and are left out."]}}, "minimum_thermal_conductivity": {"method": "Cahill and Pohl's formula, for comparison, with the speeds of sound from Voigt's averages of VASP's r²SCAN+rVV10 elastic constants. For those a learned potential proposed how the ions follow a strain.", "known_error": "For about 75 oxides and nitrides, the value at 300 K was a median 1.0 times the measured one, and 0.7 to 1.6 for eight in ten. Such cells' Young's moduli average about a fifth under the measured ones, so the speeds are probably a tenth low.", "longitudinal_and_transverse_speeds_km_per_s": [4.8, 2.86], "at_300_k_w_per_m_k": 0.89, "at_high_temperature_w_per_m_k": 0.99}, "thermodynamics": {"method": "Our harmonic sums over the same r²SCAN+rVV10 modes of our DFT code, at constant volume.", "known_error": "They weren't checked against measurements. They leave out anharmonicity, expansion, the glass transition and the configurational entropy.", "heat_capacity_j_per_g_k": {"100 K": 0.263, "150 K": 0.397, "200 K": 0.51, "250 K": 0.605, "300 K": 0.686, "400 K": 0.812, "500 K": 0.899, "600 K": 0.96}, "vibrational_entropy_at_300_k_j_per_k_and_mole_of_atoms": 14.9, "zero_point_energy_mev_per_atom": 106.0}, "vibrations": {"method": "Our sums over the same harmonic r²SCAN+rVV10 modes and Allen–Feldman diffusivities of our DFT code, with the cells pooled. A participation ratio is 1 where all atoms share a mode's energy equally.", "known_error": "They weren't checked against measurements. In four cells of various glasses, VASP's wavenumbers agreed within about 5 cm⁻¹ (root mean square). So small a cell describes the lowest band poorly, and overstates a localised mode's participation ratio.", "columns": ["per cent of the modes", "their mean diffusivity in mm²/s", "per cent of the conductivity at 300 K", "their mean participation ratio at Γ", "per cent of the infrared intensity at Γ, by the Born charges of every cell"], "by_wavenumber_per_cm": {"0 to 100": [7.5, 0.732, 23.2, 0.41, 0.1], "100 to 200": [12.1, 0.601, 29.6, 0.44, 0.4], "200 to 300": [12.0, 0.435, 19.7, 0.42, 1.6], "300 to 400": [11.4, 0.3, 11.6, 0.41, 3.5], "400 to 500": [9.5, 0.234, 6.6, 0.37, 5.9], "500 to 600": [5.8, 0.182, 2.6, 0.29, 2.9], "600 to 700": [7.3, 0.158, 2.3, 0.21, 3.7], "700 to 800": [5.7, 0.175, 1.6, 0.23, 4.0], "800 to 900": [5.2, 0.104, 0.7, 0.16, 5.8], "900 to 1000": [4.9, 0.108, 0.5, 0.11, 13.5], "1000 to 1100": [6.5, 0.171, 0.8, 0.15, 24.7], "1100 to 1200": [5.6, 0.206, 0.6, 0.16, 10.4], "1200 to 1300": [1.5, 0.063, 0.0, 0.06, 3.7], "1300 to 1400": [3.1, 0.18, 0.2, 0.07, 12.7], "1400 to 1500": [1.6, 0.2, 0.1, 0.06, 6.1], "1500 to 1600": [0.1, 0.038, 0.0, 0.02, 0.3], "2000 to 2100": [0.1, 0.015, 0.0, 0.02, 0.6]}}, "dielectric_response": {"method": "Perturbation theory in r²SCAN+rVV10 by our DFT code, on a shifted 2×2×2 mesh, with the ions' part from the harmonic modes at Γ. One soft mode can dominate that part in a cell, so these are medians over every cell.", "known_error": "These weren't themselves checked against measurements. In 356 oxide cells both constants were a median 2% above those of a method in VASP, whose static constant erred by about 25% against measured oxides. That one was 1.6 to 1.8 times too high for five of nine films with much La or Zr, and only 0.4 to 0.6 of the four highest measured constants, those of Nb₂O₅, SrTa₂O₆, LaLuO₃ and a bismuth borate.", "electronic_dielectric_constant": 2.25, "static_dielectric_constant": 4.12, "mean_born_charges_e": {"B": 2.2, "Ge": 3.24, "O": -1.6, "Si": 3.26}}, "notes_on_the_results": {"caution": ["In these cells, as last relaxed in r²SCAN+rVV10 by our DFT code, boron has only two neighbours within 2 Å at 2 of 50 sites. The learned potential's fast quench often leaves such atoms, which a real glass needn't have. In r²SCAN+rVV10, cells with them typically have a harmonic mode at 1,800 to 2,100 cm⁻¹, which cells without them lack."]}, "run_times": ["r²SCAN+rVV10 relaxation, perturbation theory with a field and Allen–Feldman sums in our DFT code, 6 runs (98 to 103 atoms): 373 to 1,073 s each on 16 vCPUs (AMD EPYC)."]}